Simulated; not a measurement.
{"subject": "Diffusion of one Mg adatom on Mg(0001)", "series": ["Adatoms on Mg(0001), in which the adatom changes", "Mg adatoms on metals' close-packed faces, in which the substrate's metal changes", "Metals' own adatoms on metals' close-packed faces, in which the metal changes"], "substrate": "The cell has Mg₆₄ and one adatom, in 12.71 × 12.71 Å at 60°, and is 23.2 Å high. It was cut from the hcp crystal (a = 3.177 Å in r²SCAN+rVV10, and r²SCAN+rVV10's c/a of 1.618), with close-packed rows along x, and its lowest 32 atoms are held. The clean slab was relaxed in each semilocal method, also from one random shake, which found nothing lower by over 0.02 eV. No other reconstruction was tried, whatever the real face does.", "method": {"r²SCAN+rVV10": "Plane-wave PAW in the DFT code, with a cutoff of 450 eV (the middle of a smooth one), 3 × 3 k-points centred on Γ, Gaussian smearing of 0.15 eV extrapolated to zero, and a dipole correction. Sites and saddles were run without spin, unless a test of each found a lower magnetic state. Each site and saddle is converged to 0.03 eV/Å on DFT's own forces, and each saddle's DFT curvature along its path is negative or nearly zero, unless a doubt says otherwise. Forces had an SCF tolerance of 1e-6 eV an atom, which is looser than the default. Each energy had the default, and the program's search for lower electronic states.", "PBEsol": "Converged in the same way at its own lattice constant (-0.0%), with a cutoff of 420 eV. Its points began at r²SCAN+rVV10's, and it had no search of its own for other sites or paths.", "RPBE": "Converged in the same way at its own lattice constant (+1.7%), with a cutoff of 420 eV. Its points began at r²SCAN+rVV10's, and it had no search of its own for other sites or paths.", "search": "The learned potential PET-MAD-S v1.6.0, corrected to this case's 13 r²SCAN+rVV10 points, proposed the structures. From 6 unlike places it found 2 sites and traced 2 paths between sites, and 6 exchanges with one surface atom, of which DFT followed the lowest if it came within about 0.6 eV of the hops. Every energy here is DFT's, but which sites a saddle joins, and the stability of each point in other directions, rest on that corrected potential.", "left_out": "The energies have no zero-point or thermal part, and no spin–orbit coupling. The cell is neutral, and the surface has no defects but those named."}, "known_errors": ["Against 87 measured barriers on flat faces, mostly of metals, r²SCAN+rVV10's median error is 26% (0.08 eV), more often too high than too low, which misses our mark of 20%. Between cases that share an adatom or a substrate and differ by over 0.1 eV, it has the right order in 169 of 186 pairs, with a mean error of 47% of the mean difference. The measurements have errors too, and those of different laboratories sometimes differ severalfold. On the 67 that all three have, the median errors are 25% in r²SCAN+rVV10, 26% in PBEsol and 19% in RPBE.", "Against 26 measured adsorption energies of metal atoms, nearly all on metals, r²SCAN+rVV10's median error is 26% (0.53 eV; always guessing the measured median gives 15%), and it binds too strongly in 21. That misses our mark of 10%.", "A harder search from other starts, begun on another potential, was made for 24 random cases of this sort. It changed none of 31 barriers by over 0.03 eV, and 2 more had a value in only one of the searches. Rearranged structures are only met by chance, and it met one over 0.1 eV below the usual search's lowest in 1 of those cases. In one its lowest site was 1.6 eV (20%) higher.", "In 15 random cases on flat metals, two more layers with a finer k-mesh and more vacuum changed barriers by a mean of 0.01 eV (2% of their mean size) and at most 0.03 eV, and adsorption energies by a mean of 0.04 eV (1% or less of their mean size) and at most 0.14 eV. In 1 case the larger cell gave no barrier. In one more the two cells' lowest sites were unlike structures, 2.8 eV apart.", "In 11 random cases on flat metals, a wider cell changed barriers by a mean of 0.01 eV (3% of their mean size) and at most 0.07 eV, and adsorption energies by a mean of 0.04 eV (1% of their mean size) and at most 0.11 eV. In one more the two cells' lowest sites were unlike structures, 1.1 eV apart."], "meanings": "An adsorption energy is from the clean slab and the free atom, and is negative where the atom binds. A barrier for hopping is the highest saddle on the lowest route that was found from the adatom's lowest site to a copy of it, less that site's energy. A structure counts as rearranged, and not as a site, if an atom of the slab has left its place, or if the adatom lies over 2 Å below where it would touch the slab from above (by covalent radii).", "energies_eV": {"barrier for hopping, in the easiest direction": {"r²SCAN+rVV10": 0.021, "PBEsol": 0.015, "RPBE": 0.016}, "adsorption energy": {"r²SCAN+rVV10": -0.839, "PBEsol": -0.819, "RPBE": -0.511}}, "agreement_between_methods": ["The barrier for hopping spans 0.006 eV among these 3 methods, or 35% of their mean size.", "The adsorption energy spans 0.328 eV among these 3 methods, or 45% of their mean size.", "They agree on the sign of each energy that more than one of them gives."], "rates_per_second": {"about": "At 25, 100, 250 and 400 °C, for crossing one copy of that saddle from the site that its barrier counts from, by transition-state theory with no tunnelling or recrossing. Every method takes r²SCAN+rVV10's prefactors, which treat the adatom alone, on a held slab, as a quantum harmonic oscillator. The prefactors haven't been checked against measurements, and an error of 0.1 eV in a barrier changes a rate 49-fold at 25 °C and 5.6-fold at 400 °C.", "hopping, in the easiest direction": {"prefactor": "2.3e12, 2.3e12, 2.3e12, 2.3e12 (from vibrations of 2.4, 2.4 and 4.1 THz at the site, and 2.5 and 4.1 THz across the saddle)", "note": "The barrier is under 3 kT from 25 °C in r²SCAN+rVV10, PBEsol and RPBE. The motion is then no longer by separate hops, and the rate is only a scale.", "r²SCAN+rVV10": "1.0e12, 1.2e12, 1.4e12, 1.6e12", "PBEsol": "1.3e12, 1.4e12, 1.6e12, 1.7e12", "RPBE": "1.2e12, 1.4e12, 1.6e12, 1.7e12", "fastest_over_slowest": "1.3, 1.2, 1.1, 1.1"}}, "routes_in_r²SCAN+rVV10": {"barrier for hopping, in the easiest direction": "Routes of this height span the whole plane. On the corrected potential one of them has 2 moves, of 1.9 and 1.6 Å, and advances by (1.6, 2.8) Å."}, "sites_and_saddles_in_r²SCAN+rVV10": {"lowest site": {"place": "an fcc hollow (above no atom of the second layer)", "nearest_neighbours_A": "3 Mg at 3.00", "height_over_the_clean_slab's_outermost_atom_A": 2.16, "most_displaced_atom_of_the_slab": "Mg, by 0.17 Å", "adatom's_Hirshfeld_moment_muB": 0.19, "cell's_moment_muB": 0.24, "change_in_the_work_function_eV": -0.29, "atoms_around_the_adatom_A": "Mg 0.00 0.00 0.00; Mg 1.66 0.95 -2.31; Mg 0.00 -1.92 -2.31; Mg -1.66 0.95 -2.31; Mg 0.00 3.65 -2.14; Mg 3.16 -1.83 -2.14; Mg -3.17 -1.83 -2.14"}, "saddle of the hop": {"energy_over_the_lowest_site_eV": 0.021, "place": "an hcp hollow (above an atom of the second layer)", "nearest_neighbours_A": "1 Mg at 2.96, 1 Mg at 2.99, 1 Mg at 3.04", "height_over_the_clean_slab's_outermost_atom_A": 2.16, "most_displaced_atom_of_the_slab": "Mg, by 0.21 Å", "adatom's_Hirshfeld_moment_muB": 0.21, "cell's_moment_muB": 0.25, "change_in_the_work_function_eV": -0.28, "adatom's_rough_share_of_the_motion_along_the_path": 0.83, "atoms_around_the_adatom_A": "Mg 0.00 0.00 0.00; Mg 1.62 -0.84 -2.34; Mg -1.72 -0.83 -2.31; Mg -0.06 2.02 -2.27; Mg -0.05 -3.51 -2.14; Mg 3.10 1.94 -2.15"}}, "clean_surface": {"work_function_eV": {"r²SCAN+rVV10": 3.96, "PBEsol": 3.86, "RPBE": 3.73}}, "free_atom": {"moment_muB": {"r²SCAN+rVV10": 0.0, "PBEsol": 0.0, "RPBE": 0.0}}, "run_times": ["r²SCAN+rVV10 relaxation of a bulk metal in the DFT code (2 atoms): 15 s on 8 vCPUs (AMD EPYC).", "r²SCAN+rVV10 relaxation of a clean slab (64 atoms): 142 s on 16 vCPUs (AMD EPYC).", "search for sites and paths on the learned potential PET-MAD-S v1.6.0 (65 atoms): 475 s on 8 vCPUs (AMD EPYC).", "r²SCAN+rVV10 single points that steer the search in the DFT code, 3 runs (65 atoms): 28 to 221 s each on 16 vCPUs (Intel Xeon, Intel Xeon Platinum 8259CL).", "search for sites and paths on the learned potential PET-MAD-S v1.6.0, corrected to the DFT points so far, 4 runs (65 atoms): 90 to 213 s each on 8 vCPUs (AMD EPYC).", "r²SCAN+rVV10 points that settle a minimum, and its search for lower states, in the DFT code, 2 runs (65 atoms): 432 to 557 s each on 16 vCPUs (AMD EPYC).", "r²SCAN+rVV10 points that settle a saddle, and its search for lower states, in the DFT code (65 atoms): 1,374 s on 16 vCPUs (Intel Xeon).", "r²SCAN+rVV10 single point of a clean slab, with the search for lower states, in the DFT code (64 atoms): 157 s on 16 vCPUs (AMD EPYC).", "r²SCAN+rVV10 states of a free atom in the DFT code (1 atoms): 36 s on 8 vCPUs (AMD EPYC).", "r²SCAN+rVV10 single points for the adatom's vibrations in the DFT code, 2 runs (65 atoms): 692 to 823 s each on 16 vCPUs (AMD EPYC 9755, Intel Xeon).", "PBEsol relaxation of a bulk metal in the DFT code (2 atoms): 7 s on 8 vCPUs (AMD EPYC).", "PBEsol relaxation of a clean slab, 2 runs (64 atoms): 26 to 138 s each on 16 vCPUs (AMD EPYC, Intel Xeon).", "PBEsol single point of a clean slab, with the search for lower states, in the DFT code (64 atoms): 162 s on 16 vCPUs (Intel Xeon).", "PBEsol states of a free atom in the DFT code (1 atoms): 6 s on 8 vCPUs (AMD EPYC).", "PBEsol points that settle a minimum, and its search for lower states, in the DFT code, 2 runs (65 atoms): 117 to 232 s each on 16 vCPUs (AMD EPYC 9755, Intel Xeon).", "PBEsol points that settle a saddle, and its search for lower states, in the DFT code (65 atoms): 136 s on 16 vCPUs (Intel Xeon).", "RPBE relaxation of a bulk metal in the DFT code (2 atoms): 7 s on 8 vCPUs (AMD EPYC).", "RPBE relaxation of a clean slab, 2 runs (64 atoms): 17 to 274 s each on 16 vCPUs (AMD EPYC, Intel Xeon).", "RPBE single point of a clean slab, with the search for lower states, in the DFT code (64 atoms): 136 s on 16 vCPUs (AMD EPYC).", "RPBE states of a free atom in the DFT code (1 atoms): 7 s on 8 vCPUs (AMD EPYC).", "RPBE points that settle a minimum, and its search for lower states, in the DFT code, 2 runs (65 atoms): 153 to 379 s each on 16 vCPUs (Intel Xeon).", "RPBE points that settle a saddle, and its search for lower states, in the DFT code (65 atoms): 218 s on 16 vCPUs (Intel Xeon)."]}